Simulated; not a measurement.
{"formula": "RbHgScCl6", "space_group": "P-31c", "property": "relaxed structure and formation energy", "method": {"name": "r²SCAN+rVV10", "program": "dft"}, "notes": ["A learned potential took the relaxation's first steps, and DFT finished it. No distortion of lower symmetry was looked for, except any that an order of spins or orbitals brings, so the crystal may be unstable against one.", "The values with spin–orbit coupling rest on a further run, with no atom moved. All the others leave it out.", "The hull is built from a list of measured and predicted phases of these elements, in the same method. Most of those were relaxed by a learned potential and then loosely by DFT, which in a few left the potential's cell as it was.", "In our tests the cohesive energies of 22 transition metals missed by 0.4 eV per atom on average, and a compound carries its elements' errors in proportion.", "Our list of phases has no other structure of this formula, so none was compared.", "The gap of a halide in r²SCAN+rVV10 is typically 25 to 35% too narrow, by our tests."], "values": {"formation_energy_eV_per_atom": -1.904, "energy_above_hull_meV_per_atom": 43, "cohesive_energy_eV_per_atom": 3.42, "band_gap_eV": 3.15, "gap_is_direct": true, "least_direct_gap_eV": 3.15, "density_g_per_cm3": 3.29, "volume_Å3_per_atom": 30.52, "magnetic_order": "none", "formation_energy_with_spin_orbit_eV_per_atom": -1.9, "band_gap_with_spin_orbit_eV": 3.11, "least_direct_gap_with_spin_orbit_eV": 3.11, "dimensions_of_bonding": 3, "is_polar": false, "nearest_neighbours_Å": {"Sc–Cl": 2.5, "Hg–Cl": 2.67, "Rb–Cl": 3.23}, "neighbours": {"Rb": "6 Cl at 3.23 Å [RbCl₆ octahedron, angles 85 to 95°]", "Hg": "6 Cl at 2.67 Å [HgCl₆ octahedron, angles 79 to 98°]", "Sc": "6 Cl at 2.50 Å [ScCl₆ octahedron, angles 86 to 98°]", "Cl": "1 Sc at 2.50 Å, 1 Hg at 2.67 Å (Sc–Cl–Hg 98°) and 1 Rb at 3.23 Å"}, "shortest_distances_of_other_pairs_Å": {"Hg–Sc": 3.9}, "lowest_mixture_of_other_formulas": [{"formula": "Rb3Sc2Cl9", "space_group": "R-3c", "share_of_atoms": 0.415, "formation_energy_eV_per_atom": -2.495, "structure_is_by_analogy": true}, {"formula": "RbHg5Cl11", "space_group": "C2/m", "share_of_atoms": 0.378, "formation_energy_eV_per_atom": -1.037, "structure_is_from": "the Materials Project"}, {"formula": "ScCl3", "space_group": "R-3", "share_of_atoms": 0.207, "formation_energy_eV_per_atom": -2.51, "structure_is_from": "the Materials Project"}], "energy_above_that_mixture_meV_per_atom": 43}, "structure": {"cell": {"a": 6.748, "c": 13.931}, "sites": [["Rb", "2b", 0, 0, 0], ["Hg", "2c", "1/3", "2/3", 0.25], ["Sc", "2d", "2/3", "1/3", 0.25], ["Cl", "12i", 0.0198, 0.3849, 0.6441]], "relaxed_in": "r²SCAN+rVV10", "before_relaxation": {"source": "a calculated one from the Alexandria database", "space_group": "P-31c", "cell": {"a": 6.879, "c": 14.361}, "sites": [["Rb", "2b", 0, 0, 0], ["Hg", "2c", "1/3", "2/3", 0.25], ["Sc", "2d", "2/3", "1/3", 0.25], ["Cl", "12i", 0.0223, 0.3897, 0.6466]]}}, "notes_on_the_results": {"notes": ["Through its 6 Cl, Hg shares edges with 3 Sc. Through its 6 Cl, Sc shares edges with 3 Hg. That count leaves out Rb.", "The formation energy is relative to bcc Rb, solid Hg, hcp Sc (ferromagnetic in r²SCAN+rVV10, unlike the real metal; the moments lower that metal by about 40 meV per Sc atom) and Cl₂ molecules.", "No moments survive from a start with parallel spins.", "The band gap is direct, at Γ."], "on_the_method": {"known_error": "On compounds with a large volume per atom in our tests, it missed measured formation enthalpies by 0.06 eV per atom and volumes by 1.7% on average. Its competing phases and elements may have used any of our builds. Put on one zero, their energies agreed within 0.13 meV per atom in nine of ten, but about one magnetic run in fifty ended in another state."}}, "run_times": {"relaxation_and_ground_state": ["The learned potential PET-MAD, first guess at the structure, which DFT may not use (18 atoms): 11 s on 4 vCPUs (Intel Xeon).", "r²SCAN+rVV10 single point (18 atoms, 32 k-points, spin-polarised): 13 s on 16 vCPUs (Intel Xeon).", "r²SCAN+rVV10 single point, 2 runs (18 atoms): 14 s (12 k-points) and 24 s (75 k-points) on 4 vCPUs (Intel Xeon).", "r²SCAN+rVV10 relaxation (18 atoms, 32 k-points, 7 steps): 15 s on 16 vCPUs (Intel Xeon).", "r²SCAN+rVV10 single point with band energies (18 atoms, 32 k-points, bands at 28 k-points): 9 s on 16 vCPUs (AMD EPYC).", "r²SCAN+rVV10 single point with band energies (18 atoms, 32 k-points, bands at 3 k-points): 22 s on 4 vCPUs (Intel Xeon).", "r²SCAN+rVV10+SOC single point with band energies (18 atoms, 12 k-points, bands at 7 k-points): 16 s on 16 vCPUs (Intel Xeon).", "Together these used 19 vCPU-minutes."]}}